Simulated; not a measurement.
{"capacitor": "A film of wurtzite Zn₀.₆₇Mg₀.₃₃O (0001), 8 cation planes thick, at the polar bulk's lattice, between W(110) electrodes", "model": "It's a periodic stack at 0 K, which starts as one domain with abrupt, coherent interfaces, though the search may move their outermost anions. One slab of the electrode joins the film's top to the next image's bottom, which shorts the capacitor. The cell's area is 81.7 Å², each plane has 9 of the film's cations, and the electrodes are strained onto it. The alloy is one ordered arrangement, with the same composition in every layer, and its rarer cations in zigzag chains of neighbours across the film, so its gap can differ from a random alloy's. Unless a change is named, the film starts stoichiometric, in whole bilayers. Polarisation is counted from the flat, layered form's, so it points to the metal-polar face.", "method": "Plane-wave PAW DFT in VASP 6.6.1 at 520 eV, with 3 irreducible k-points, Gaussian smearing of 0.15 eV and no spin. For each face the learned potential PET-MAD proposed structures, from a basin-hopping search of the registry and the outermost atoms' places, at one orientation of the electrode. Where it found several low ones, they were ranked by three DFT steps each, in a film of 6 cation planes whose middle was held as in the bulk. The whole stack's atoms and its third cell vector were then relaxed in r²SCAN+rVV10, with PET-MAD proposing the steps. Every other method is a single point on that structure. A barrier is the distance from the Fermi level to the film's band edge, extrapolated to its outermost cations along the straight line of the electrostatic potential at its middle's atoms, whose slope is the field. In a polar (001) fluorite that line is fitted with a tail from each face, which falls to 31% a plane, so its field is the one that the middle would have without the faces' distortions. r²SCAN+rVV10's edges are those of a crystal that repeats the film's middle, on a Γ-centred mesh and without spin–orbit coupling. Each other method's edges are those, moved by its difference from r²SCAN+rVV10 in the bulk. r²SCAN+rVV10, PBEsol, LDA and RPBE, whose gaps are too small, are each self-consistent in the whole stack. The values with HSE06's edges keep r²SCAN+rVV10's potential and Fermi level in the stack. The polarisation is the Berry phase of the crystal that repeats the middle, and the displacement field adds the electrons' response to the film's field, by PBEsol's optical permittivity. A layer's offset is null where it lacks a fifth or more of the bulk's anions. A contact is a pair within 1.2 times the sum of its covalent radii, and isn't a bond where anions lie between two metals.", "known_errors": "These ideal interfaces miss our marks against measured ones, which are rough, oxidised and full of defects. Our 52 barriers with HSE06's edges are a mean of 0.6 eV (28%) off, counting three that we couldn't calculate as wholly wrong, and their changes between electrodes 0.47 eV (94%), with 71% of signs right. In GaN the Fermi level always came out too near the valence band, by up to 1.2 eV. In our own tests, HSE06 in the whole stack differed from its edges alone by a mean of 0.15 eV, and by up to 0.7 (25%). An electrode twice as thick moved two stacks' barriers by up to 0.07 eV (3%), and Quantum ESPRESSO matched VASP's PBEsol barriers to a mean of 0.01 eV (under 1%). The barriers' changes on switching also miss our mark. Eight are a mean of 0.7 eV (130%) from measured ones, which is worse than guessing no change. SrRuO₃'s screening length on BaTiO₃ is 2.1 and 3.4 times two measured ones. An electrode twice as thick moved two stacks' changes by 0.05 eV (14 and 10%). Faces of nearly the same energy can have very different barriers, and the search can miss a lower one. Between HfO₂, Hf₀.₅Zr₀.₅O₂ and ZrO₂ on one electrode, beyond the usual shift between those films, 30% of the barriers differed by over 0.25 eV (14% of their mean), and the worst by 2.5 eV, which can reverse the change on switching. So such a difference may come from the face that was found, and not from the film or electrode.", "numerical_checks": "The relaxation took 9 DFT points, and left a largest force of 0.023 eV/Å. A single point with spin ended with no moment over 0.05 µB. A finer k-mesh moves PBEsol's barriers by up to 0.072 eV (4.4% of its gap), and the voltage across the film from 0.597 to 0.614 V (by 3%).", "doubts": ["The electrode is strained by up to 5.7%.", "Some of these results are doubtful; see the notes after them."], "the_film's_bulk": {"lattice": "stress-free", "atoms_in_its_cell": 12, "that_cell's_r²SCAN+rVV10_edges_A": [5.607, 5.609, 5.167], "angles_deg": [90.0, 90.0, 120.0], "gaps_eV": {"r²SCAN+rVV10": 2.15, "PBEsol": 1.62, "LDA": 1.66, "RPBE": 1.83, "HSE06": 3.45}, "the_polar_phase's_r²SCAN+rVV10_polarisation_across_the_film_uC_per_cm2": 82.8, "its_PBEsol_optical_permittivity": 4.1}, "the_electrodes": {"crystal": "bcc W", "face": "W(110)", "r²SCAN+rVV10_bulk_a_b_c_A": [3.153, 3.153, 3.153], "principal_strains_to_fit_the_film_percent": [2.7, -5.7], "atomic_planes": 5, "atoms_in_its_first_plane": {"W": 12}}, "on_switching": {"about": "The downward state is the upward one inverted. Each polarity has its own lowest interfaces, so these include any change in their bonding or registry, which a real electrode may not follow. The effective screening length is ε₀ times the barrier's change over the displacement field's, and is negative where that bonding outweighs the imperfect screening.", "either_electrode": {"electron_barrier_with_the_polarisation_pointing_away_less_towards_it_eV": {"r²SCAN+rVV10": -0.7, "PBEsol": -0.6, "LDA": -0.59, "RPBE": -0.64, "the_methods_agree_in_sign": "yes", "PBEsol_on_a_finer_k-mesh": -0.61}, "r²SCAN+rVV10_effective_screening_length_A": -0.036}}, "polarised_upwards": {"outcome": "It stays polar, with 102% of the bulk's polarisation across its middle.", "between_the_outermost_cation_planes_A": 18.34, "barriers_at_the_bottom_and_top_eV": {"HSE06's edges on r²SCAN+rVV10's line-up": {"for_electrons": [-0.31, 0.39], "for_holes": [3.75, 3.05]}, "r²SCAN+rVV10": {"for_electrons": [-0.7, 0.0], "for_holes": [2.84, 2.14]}, "PBEsol": {"for_electrons": [-0.76, -0.16], "for_holes": [2.37, 1.77]}, "LDA": {"for_electrons": [-0.74, -0.15], "for_holes": [2.4, 1.81]}, "RPBE": {"for_electrons": [-0.71, -0.07], "for_holes": [2.53, 1.89]}, "PBEsol_on_a_finer_k-mesh": {"for_electrons": [-0.83, -0.22], "for_holes": [2.44, 1.83]}}, "upward_field_in_the_film_MV_per_cm": {"r²SCAN+rVV10": 3.8, "PBEsol": 3.3, "LDA": 3.2, "RPBE": 3.5}, "r²SCAN+rVV10_in_the_middle": {"upward_polarisation_of_its_structure_at_no_field_uC_per_cm2": 84.5, "upward_displacement_field_uC_per_cm2": 85.9, "strain_across_the_film_percent": 0.2}, "r²SCAN+rVV10_cation_planes_from_the_bottom": {"height_A": [0.0, 2.58, 5.18, 7.76, 10.35, 12.93, 15.51, 18.34], "cations'_offset_above_their_layer's_anions_A": [0.85, 0.65, 0.63, 0.62, 0.62, 0.61, 0.61, 0.61], "that_offset_in_the_bulk_A": [0.61, 0.61, 0.61, 0.61, 0.61, 0.61, 0.61, 0.61], "states_at_the_Fermi_level_per_eV_and_cation": [0.045, 0.013, 0.011, 0.008, 0.0049, 0.0028, 0.006, 0.052], "cations'_mean_Bader_charge_e": [1.15, 1.39, 1.4, 1.4, 1.4, 1.4, 1.4, 1.04]}, "r²SCAN+rVV10_interfaces": {"bottom": {"outermost_cations_to_the_electrode's_first_plane_A": 2.61, "that_plane's_buckling_A": 0.25, "outermost_non-metals'_heights_beyond_those_cations_A": {"O": [0.47, 0.5, 0.51, 0.73, 0.77, 0.8, 1.17, 1.3, 1.38]}, "contacts_from_the_film_to_the_electrode": [{"pair": "O–W", "per_nm2": 22.0, "shortest_and_mean_A": [2.05, 2.19]}, {"pair": "Zn–W", "per_nm2": 20.8, "shortest_and_mean_A": [2.66, 3.05]}, {"pair": "Mg–W", "per_nm2": 11.0, "shortest_and_mean_A": [2.84, 3.22]}], "this_face_has_reacted": "The electrode took 4 of the film's O in each cell, against 9 of its cations in a plane.", "Bader_charge_of_the_electrode's_nearer_half_e_per_nm2": 5.73, "outermost_non-metals'_mean_Bader_charges_e": {"O": -1.31}, "search": "PET-MAD relaxed 192 structures, and DFT tried 4. In J/m² over the chosen one they had 0.05, 0.00, 0.15, 0.14 in r²SCAN+rVV10, roughly, and -0.02, 0.00, 0.01, 0.07 on PET-MAD."}, "top": {"outermost_cations_to_the_electrode's_first_plane_A": 2.56, "that_plane's_buckling_A": 0.15, "outermost_non-metals'_heights_beyond_those_cations_A": {"O": [-0.96, -0.91, -0.87, -0.84, -0.83, -0.82, -0.82, -0.77, 1.31]}, "contacts_from_the_film_to_the_electrode": [{"pair": "O–W", "per_nm2": 3.7, "shortest_and_mean_A": [2.04, 2.07]}, {"pair": "Zn–W", "per_nm2": 20.8, "shortest_and_mean_A": [2.61, 2.88]}, {"pair": "Mg–W", "per_nm2": 9.8, "shortest_and_mean_A": [2.96, 3.34]}], "the_film_is_reconstructed_here": "Its last bilayer has flipped over, with O outside its cations, and its outermost cations lie up to 1.7 Å from the bulk's sites.", "this_face_has_reacted": "The electrode took 1 of the film's O in each cell, against 9 of its cations in a plane.", "Bader_charge_of_the_electrode's_nearer_half_e_per_nm2": 0.24, "outermost_non-metals'_mean_Bader_charges_e": {"O": -1.39}, "search": "PET-MAD relaxed 192 structures, and DFT tried 4. In J/m² over the chosen one they had 0.00, 0.15, 0.17, 0.08 in r²SCAN+rVV10, roughly, and 0.00, 0.04, 0.07, 0.10 on PET-MAD."}}, "r²SCAN+rVV10_structure": {"formula": "Mg24O72Zn48W60", "cell_A": [[5.607, 0.0, 0.0], [-2.804, 14.574, 0.0], [-0.934, 7.33, 32.497]], "only_these_atoms_are_printed": "those from 0.7 Å inside the outermost cations' planes to 3.7 Å outside", "atoms_x_y_z_A": "W 2.30 14.08 -2.72; W 0.56 9.31 -2.70; W 3.30 9.18 -2.67; W -1.34 11.67 -2.64; W 1.46 11.69 -2.61; W 0.54 1.98 -2.60; W 4.12 4.43 -2.60; W 1.26 4.38 -2.60; W 3.23 2.02 -2.59; W -0.45 6.89 -2.59; W -0.63 14.11 -2.58; W 2.19 6.84 -2.47; O 4.68 0.99 -1.38; O -0.81 8.56 -1.30; O 3.96 5.97 -1.17; O 1.40 10.18 -0.80; O 3.76 3.28 -0.77; O 1.85 12.96 -0.73; O -0.85 14.36 -0.51; O -1.18 11.42 -0.50; O 1.14 4.65 -0.47; Zn 2.38 8.18 -0.19; Zn 0.54 6.47 -0.12; Zn 2.23 1.79 -0.09; Zn 0.07 3.04 -0.08; Mg -2.76 14.51 0.03; Mg 2.96 4.84 0.09; Mg -0.29 9.82 0.09; Zn 0.06 12.82 0.12; Zn 2.65 11.37 0.15; Mg -0.88 4.94 17.73; Mg 1.77 9.80 18.15; Mg 0.50 1.44 18.20; Zn 1.93 6.58 18.25; Zn -0.91 8.12 18.34; Zn 1.98 3.58 18.43; Zn -1.11 10.93 18.65; Zn 2.34 12.97 18.67; Zn 3.44 0.68 18.69; O 4.57 5.22 19.66; W 0.51 11.74 20.84; W 4.20 6.90 20.84; W -0.40 9.28 20.85; W 0.50 4.49 20.86; W -1.35 14.14 20.87; W 2.32 2.02 20.88; W 3.17 4.41 20.91; W 1.42 14.15 20.92; W 3.31 11.72 20.94; W 5.15 2.01 20.98; W 1.45 6.95 20.98; W 2.43 9.29 20.99"}}, "notes_on_the_results": {"doubts": ["In this stack, the bottom face reacted in the search and isn't abrupt, as the electrode took 4 of the film's O in each cell, against 9 of its cations in a plane.", "In this stack, the top face reacted in the search and isn't abrupt, as the electrode took 1 of the film's O in each cell, against 9 of its cations in a plane.", "In this stack, in r²SCAN+rVV10 a band edge at a face is past the Fermi level, so carriers have spilled into the film. "]}, "run_times": ["r²SCAN+rVV10 relaxation of the film's bulk crystal in VASP (12 atoms): 1,563 s on 32 vCPUs (AMD EPYC).", "r²SCAN+rVV10, PBEsol, LDA, RPBE, TASK band edges of the film's bulk crystal in VASP (12 atoms): 233 s on 32 vCPUs (AMD EPYC).", "HSE06 band edges of the film's bulk crystal in VASP (12 atoms): 1,247 s on 32 vCPUs (AMD EPYC).", "r²SCAN+rVV10 Berry phases and PBEsol optical permittivity of the film's bulk crystal in VASP (12 atoms): 594 s on 32 vCPUs (AMD EPYC).", "r²SCAN+rVV10 relaxation of an electrode's bulk crystal in VASP (2 atoms): 181 s on 16 vCPUs (AMD EPYC).", "search for an interface's structure with the learned potential PET-MAD, 2 runs (132 atoms): 787 to 935 s each on 32 vCPUs (AMD EPYC).", "first relaxation of a capacitor with the learned potential PET-MAD, 8 runs (168 to 204 atoms): 23 to 65 s each on 8 vCPUs (AMD EPYC).", "r²SCAN+rVV10 relaxation of a capacitor in VASP, with steps from PET-MAD, 8 runs (168 to 204 atoms): 3,734 to 14,229 s each on 32 vCPUs (AMD EPYC, Intel Xeon).", "r²SCAN+rVV10 single point of a capacitor in VASP, with Bader charges by critic2 (204 atoms): 5,470 s on 32 vCPUs (Intel Xeon).", "PBEsol, LDA, RPBE single points of a capacitor in VASP (204 atoms): 2,813 s on 32 vCPUs (AMD EPYC).", "PBEsol single point of a capacitor in VASP (204 atoms): 2,881 s on 32 vCPUs (Intel Xeon).", "r²SCAN+rVV10 single point of a capacitor with spin in VASP (204 atoms): 8,322 s on 32 vCPUs (Intel Xeon).", "r²SCAN+rVV10 band edges and Berry phase of a crystal that repeats the film's middle in VASP (12 atoms): 71 s on 32 vCPUs (AMD EPYC)."]}